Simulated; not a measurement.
{"formula": "Cs2Zn3GeP4", "space_group": "C222", "property": "electric field gradients and quadrupole couplings", "method": {"name": "r²SCAN+rVV10", "program": "dft", "known_error": "In our tests on 74 crystals, 83 quadrupole couplings of various elements lay typically 10% from the measured ones, and within 25% four times in five, though small ones can be far off."}, "notes": ["The gradients are for atoms at rest. Vzz is the tensor's principal value of largest size. A coupling is the size of eQVzz/h, for the isotope's tabulated quadrupole moment Q (Stone, IAEA, INDC(NDS)-0833, 2021). A site's number counts its element's sites in the structure's order."], "caution": "Some of these results are doubtful; see the notes after them.", "structure": {"cell": {"a": 5.67, "b": 14.804, "c": 5.663}, "sites": [["Cs", "4k", 0.25, 0.25, 0.2442], ["Zn", "2a", 0, 0, 0], ["Zn", "2b", 0, 0.5, 0], ["Zn", "2c", 0.5, 0, 0.5], ["Ge", "2d", 0, 0, 0.5], ["P", "8l", 0.2399, 0.0953, 0.7394]], "relaxed_in": "r²SCAN+rVV10", "starting_structure": "a calculated one, made by putting other elements into a structure from the Materials Project or the Crystallography Open Database and relaxing it with the learned potential PET-OMat"}, "values": {"sites": {"Cs": {"Vzz_1e21_V_per_m2": -5.52, "asymmetry": 0.17, "isotope": "133Cs", "quadrupole_coupling_size_MHz": 0.458, "highest_NQR_line_MHz": 0.098}, "Zn1": {"Vzz_1e21_V_per_m2": 1.05, "asymmetry": 0.94, "Vzz_axis": "along c", "isotope": "67Zn", "quadrupole_coupling_size_MHz": 3.09, "highest_NQR_line_MHz": 0.827}, "Zn2": {"Vzz_1e21_V_per_m2": 1.55, "asymmetry": 0.01, "Vzz_axis": "along b", "isotope": "67Zn", "quadrupole_coupling_size_MHz": 4.57, "highest_NQR_line_MHz": 1.37}, "Zn3": {"Vzz_1e21_V_per_m2": 1.04, "asymmetry": 0.96, "Vzz_axis": "along a", "isotope": "67Zn", "quadrupole_coupling_size_MHz": 3.06, "highest_NQR_line_MHz": 0.815}, "Ge": {"Vzz_1e21_V_per_m2": -2.06, "asymmetry": 0.01, "isotope": "73Ge", "quadrupole_coupling_size_MHz": 9.79, "highest_NQR_line_MHz": 1.63}, "P": {"Vzz_1e21_V_per_m2": 6.0, "asymmetry": 0.06}}}, "ground_state": {"method": "r²SCAN+rVV10", "program": "dft", "energy_above_hull_meV_per_atom": 9, "magnetic_order": "none"}, "notes_on_the_results": {"notes": ["Where the asymmetry is near 1, Vzz's sign and axis say little.", "The remaining notes are on the crystal's structure and ground state.", "In r²SCAN+rVV10, a gap as narrow as this crystal's is often half the real one, or less."]}, "run_times": {"this_property": ["r²SCAN+rVV10 single point with electric field gradients (10 atoms, 160 k-points): 41 s on 4 vCPUs (Intel Xeon)."]}}